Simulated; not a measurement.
{"formula": "Tl2GaCrCl6", "space_group": "P-1", "property": "band gap", "method": {"name": "HSE06, without phonons or spin–orbit coupling, but for the values that name the coupling", "program": "dft", "known_error": "In our tests on 44 magnetic insulators of 3d metals, HSE06 missed the measured gap, mostly an edge of absorption, by 0.7 eV on average, and was usually too wide."}, "notes": ["Whether the gap is direct is judged in the zone of the magnetic cell, which is twice as large as the crystal's primitive cell and folds its bands.", "That is with the moments along c, and is only an estimate, since a magnet's band edges may be other states in the two methods.", "The remaining notes are on the crystal's structure and ground state.", "r²SCAN+U+rVV10 can choose the wrong magnetic order, or give one to a crystal that really has none."], "values": {"band_gap_eV": 1.9, "gap_type": "direct", "least_direct_gap_eV": 1.9, "band_gap_with_spin_orbit_eV": 1.89, "sizes_of_the_largest_moments_within_atomic_spheres_μB": {"Cr": 2.84}}, "structure": {"cell": {"a": 7.06, "b": 7.083, "c": 7.105, "alpha": 61.51, "beta": 61.63, "gamma": 60.48}, "sites": [["Tl", "2i", 0.2468, 0.2531, 0.2575], ["Ga", "1a", 0, 0, 0], ["Cr", "1h", 0.5, 0.5, 0.5], ["Cl", "2i", 0.2387, 0.2981, 0.7103], ["Cl", "2i", 0.2406, 0.782, 0.6804], ["Cl", "2i", 0.3272, 0.7077, 0.2114]], "relaxed_in": "r²SCAN+U+rVV10 (U = 1 eV on Cr)", "starting_structure": "a calculated one from the Alexandria database"}, "ground_state": {"method": "r²SCAN+U+rVV10", "program": "dft", "energy_above_hull_meV_per_atom": 68, "band_gap_eV": 1.24, "band_gap_with_spin_orbit_eV": 1.23, "magnetic_order": "antiferromagnetic"}, "notes_on_the_results": {"notes": ["The gap with spin–orbit coupling is HSE06's, less the 0.01 eV that the coupling takes from the gap in r²SCAN+U+rVV10 on this structure.", "The remaining notes are on the crystal's structure and ground state.", "The crystal's relaxation began in space group R-3 with 10 atoms in the primitive cell, and didn't keep that symmetry."]}, "run_times": {"this_property": ["HSE06 single point with band energies (20 atoms, 18 k-points, bands at 6 k-points, spin-polarised): 41 s on 32 vCPUs (Intel Xeon)."]}}